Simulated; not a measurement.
{"material": "amorphous Mo₅₄B₄₀W₆", "nominal_atomic_percent": {"B": 40.0, "Mo": 54.0, "W": 6.0}, "how_its_cells_were_made": "The learned potential PET-MAD-S 1.6 cooled 6 melts of about 100 atoms (starting temperature 3600 to 4100 K) at 100 to 110 K/ps, with its pressure corrected to DFT's, to 45% of their starting temperature, and then to 300 K in a few ps. VASP, in r²SCAN at one k-point, without spin, then relaxed each glass's atoms and volume at 0 K. So fast a quench leaves more disorder than a real glass has, and the composition may really crystallise or unmix.", "cell": "Number 1 of 6. One cell's values scatter about the glass's.", "atoms_in_the_cell": {"B": 40, "Mo": 54, "W": 6}, "structure": {"method": "A learned potential's quench, relaxed in r²SCAN by VASP.", "cubic_cell_side_angstrom": 10.629, "positions_angstrom": {"B": [[4.55, 3.44, 4.63], [3.88, 7.17, 6.97], [1.57, 2.7, 6.93], [1.74, 8.68, 10.0], [4.08, 5.02, 9.67], [9.72, 9.15, 4.56], [1.5, 7.97, 2.18], [3.5, 8.75, 9.98], [3.08, 3.99, 3.85], [3.55, 0.29, 4.73], [7.53, 0.12, 6.26], [0.49, 1.33, 7.15], [5.55, 7.51, 4.15], [9.47, 1.56, 10.18], [1.75, 1.05, 2.67], [2.58, 2.27, 8.9], [5.74, 1.13, 10.53], [3.1, 3.88, 2.03], [9.55, 6.74, 9.72], [2.27, 6.28, 6.7], [6.76, 4.0, 8.51], [6.75, 9.53, 9.29], [7.62, 1.85, 6.41], [10.24, 2.76, 4.37], [7.06, 9.49, 2.12], [10.23, 5.31, 6.03], [9.46, 2.17, 2.87], [2.36, 9.98, 5.54], [2.59, 7.72, 0.68], [7.83, 2.87, 7.81], [4.48, 0.76, 1.18], [9.92, 10.44, 9.84], [5.84, 2.92, 3.44], [6.14, 9.7, 6.47], [8.35, 8.47, 1.41], [8.62, 1.74, 1.35], [6.03, 4.36, 4.54], [1.01, 7.55, 6.97], [8.76, 6.87, 8.09], [0.09, 5.26, 2.03]], "Mo": [[9.92, 3.15, 6.57], [0.14, 0.92, 1.16], [10.47, 8.46, 8.67], [4.65, 6.88, 0.19], [5.7, 1.01, 5.16], [9.91, 3.56, 0.81], [1.44, 1.49, 4.99], [4.89, 5.12, 2.72], [3.76, 1.87, 3.15], [6.26, 0.72, 8.08], [4.31, 8.89, 5.45], [1.72, 7.57, 4.89], [2.53, 1.97, 0.63], [6.46, 7.32, 2.06], [5.38, 5.73, 8.1], [5.12, 8.56, 8.32], [1.1, 3.17, 2.77], [4.77, 2.9, 9.14], [1.5, 4.43, 5.42], [8.05, 9.09, 7.6], [8.75, 6.13, 1.19], [4.12, 5.72, 5.28], [7.85, 3.08, 4.55], [0.29, 5.67, 7.99], [9.12, 0.89, 8.04], [2.93, 4.26, 7.76], [10.01, 7.48, 3.03], [9.5, 7.36, 5.96], [7.36, 6.06, 4.11], [1.25, 0.33, 9.17], [5.01, 9.9, 3.07], [5.44, 9.43, 0.44], [5.69, 3.27, 6.64], [8.78, 4.77, 9.25], [9.79, 4.98, 4.02], [0.44, 2.95, 9.11], [9.29, 0.79, 5.03], [6.57, 1.16, 2.14], [6.45, 7.3, 6.32], [2.6, 9.14, 7.65], [3.46, 1.28, 6.88], [2.05, 5.79, 2.83], [6.37, 5.02, 10.57], [7.36, 9.16, 4.54], [7.45, 7.52, 9.85], [0.74, 6.47, 0.29], [8.05, 5.06, 6.72], [7.43, 2.46, 10.11], [2.61, 9.97, 1.23], [0.99, 9.82, 3.55], [8.01, 10.41, 0.11], [2.7, 6.81, 8.96], [3.84, 0.34, 9.42], [0.32, 9.8, 6.38]], "W": [[2.21, 4.41, 10.6], [5.02, 3.11, 1.11], [3.7, 7.76, 2.78], [9.03, 10.34, 2.72], [10.48, 8.95, 0.74], [7.59, 3.8, 2.06]]}}, "density": {"method": "The volume that VASP's r²SCAN gave after the learned potential's quench.", "known_error": "Against 31 measured amorphous metals it was 3% high on average, and its root-mean-square error in a change was 9%.", "g_per_cm3": 9.29}, "resistivity": {"method": "Calculated by the Kubo–Greenwood formula, in r²SCAN without spin, by our plane-wave PAW DFT code, at 500 eV on a shifted 3×3×3 mesh. The formula's delta function is broadened to a half-width of 0.1 eV at 1/e of its height. The conductivity is averaged over the axes. The structure is VASP's relaxed one, with no thermal motion, so the temperature enters only by the Fermi function. Spin–orbit coupling, localisation beyond the cell, and a real sample's impurities, voids and surfaces are left out.", "known_error": "It narrowly missed our bar on 93 measured amorphous metals with under 40% of Mn, Fe and Co. It was about 10% low on average, and the root-mean-square error of the logarithm was 26% (32% among films), against 53% for one constant. By a split made afterwards, the 71 that are based on transition metals give 21% against 28%, with 83% of clearly different pairs in the right order, where our bar is 85%. All ten that measure over 300 µΩ cm came out at 0.4 to 0.7 of that. Only one of the 93 held nitrogen, and none was a boride or phosphide of an early transition metal.", "cautions": ["Some of these results are doubtful; see the notes after them."], "at_300_k_microohm_cm": 162.0, "at_other_broadenings_microohm_cm": {"0.05 eV": 185.0, "0.2 eV": 154.0, "0.4 eV": 145.0}, "notes_on_the_results": {"cautions": ["In this cell, the program found no broadening at which the conductivity is level at 300 K.", "Among the checked alloys that were calculated at 100 to 200 µΩ cm, one constant did as well as this method (22%), so a small difference from another such alloy may not be real."]}}, "density_of_states": {"method": "Our sums over the same levels, in r²SCAN without spin, by our plane-wave PAW DFT code, each broadened by exp(−x²/s²) with s = 0.15 eV, and counting both spins.", "known_error": "It wasn't checked against measurements. A measured Sommerfeld coefficient is larger than the bare one, by the electrons' coupling to vibrations and spins.", "at_the_fermi_level_per_ev_and_atom": 0.47}, "run_times": ["r²SCAN ground state and Kubo–Greenwood sums in our DFT code (100 atoms): 129 s on 16 vCPUs (AMD EPYC)."]}